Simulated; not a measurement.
{"film": "amorphous In–Ga oxide (In:Ga = 2:1)", "defect": "an oxygen vacancy", "method": "Plane-wave PAW DFT in VASP 6.6.1, with the potentials In_d, Ga_d_GW, Zn, O and H, at 450 eV, in a periodic amorphous cell of about 72 metal atoms, made self-consistent at the one k-point (¼, ¼, ¼). Each run begins with a rough one in PBEsol, which in a charged cell gives a BRMIX warning, as it starts from neutral atoms. Every run is a single point at a structure that r²SCAN relaxed in our DFT code, in a cell that a learned potential had quenched. A defect's structure is a minimum from a search about one site. It needn't be the lowest there, nor its charge the stable one. The cell has one defect for about 100 O, and a uniform background cancels any charge. Its O are matched to the perfect film's by the least movement, which also names any vacant site, and a distance from the defect is from the nearest of that site and its H. r²SCAN and LAK are meta-GGAs, and HSE06 is a screened hybrid. A shift is a core electron's binding energy, as XPS sees it, less its element's mean in the perfect cell. An initial-state shift has no hole, and is that of the depth of r²SCAN's 1s level, for the metals too. A shift with the hole comes from the cost in total energy of taking an electron from one atom's O 1s, In 3d, Ga 2p or Zn 2p shell and out of the cell, while the valence electrons relax, without spin, and the atoms and the other core electrons are held. That cost less the 1s level's depth is set against its mean over eight O, or two atoms of that metal, drawn at random from the perfect cell, and the difference is added to the initial-state shift. A defect's cell is aligned with the perfect one on the levels of the half of the atoms that lie furthest from the defect. The atoms described are any hydroxyl's O, the nearest metal to any H on metal and, where electrons are trapped, the nearby metal or pair of metals whose spheres gain most s electrons in r²SCAN. Beside an H, those must also match the metals that hold the electrons in our DFT code. If that leaves no O or no metal, the most changed one is added, which is that within 4 Å whose 1s level the defect moves most, up or down. In, Ga and Zn count as bonded to O within 2.65, 2.35 and 2.5 Å, and to H within 2.45, 2.2 and 2.25, and H to O within 1.3.", "film's_making": "The film is modelled by 8 cubic, periodic and stoichiometric cells of 180 atoms, with no surface and no hydrogen of their own. A learned potential cooled each from a melt, at 10 K/ps from 1,900 to 700 K, at no pressure. r²SCAN relaxed the cells to zero pressure, though a cube keeps a shear stress of about 1 GPa, and aged them: it put a vacancy (neutral, and +2) or a proton at each O, or a hydride beside each metal atom, relaxed, undid that and relaxed again, and kept any form that was over 0.04 eV lower with no O–O or metal–metal bond. A wider search can still find lower ones. A sputtered or ALD film isn't made so, and its structure may differ.", "known_errors": "An initial-state shift can have the wrong sign beside a defect: in our first 450 or so defects, r²SCAN's hole added 0.4 to 1.0 eV at a hydroxyl, and took 0.3 to 1.0 eV from a metal with trapped electrons, 0.2 ± 0.1 from a hydride's metal and 0.1 ± 0.2 from an O beside a vacancy. Beside a charged defect that was alone, with no free carriers, the shifts would be roughly 0.2 eV higher for each positive charge and lower for each negative one, which can be 100% of them, and that isn't added. The few drawn atoms leave the zero of the shifts with a hole unsure by about 0.04 eV, or 8% of a shift of 0.5 eV. In five defects' cells, a cutoff of 600 eV or four k-points moved r²SCAN's shifts by at most 0.01 eV, or 2% of their mean size. Between gases, such shifts were within about 5% of those of PySCF with all electrons, though each metal had only two or three gases. No larger cell was tried, and no second code has repeated a film.", "lab_check": "Against hydroxyls' measured O 1s shifts in eight crystalline hydroxides and oxyhydroxides, r²SCAN's were 14% (0.16 eV) off on average, mostly too small, which passes our bar of 25%. LAK's and HSE06's were 12% off. In amorphous InGaZnO₄, ZnGa₂O₄ and ZnAl₂O₄, seven separations of O 1s from a metal's line, less the same in that metal's own oxide, were 92% (0.23 eV) off in r²SCAN, which misses that bar, though the sources themselves scatter by 0.1 to 0.3 eV. The shifts of metal–metal bonds in GaSe and InSe had the right sign and were 33% too small, but are too few for a test. No shift at a vacancy or a hydride was checked.", "series": "XPS shifts: oxygen vacancies in amorphous In–Ga oxide (In:Ga = 2:1)", "cell": {"name": "cell 2, site 149", "atoms_with_no_defect": "In48 Ga24 O108", "side_Å": 13.15, "film's_density_g/cm³": 6.44}, "charge": "+2", "metals_about_the_vacant_site_in_the_perfect_film": "In3Ga", "atoms_within_4_Å_of_the_defect_or_described_below,_by_their_numbers_in_this_cell,_xyz_in_Å": "the vacant site: 0.00 0.00 0.00; O 84: 0.14 1.34 1.30; Ga 68: 1.80 0.41 0.98; In 7: -1.16 -0.34 1.79; O 95: -0.47 1.11 -1.91; In 32: 0.04 2.53 -0.42; In 10: -0.09 -0.84 -2.47; O 100: 2.35 -1.18 0.23; O 82: 0.93 -0.86 2.32; O 73: 2.19 1.81 -0.40; O 143: -2.95 -0.26 0.72; O 142: 1.96 -0.60 -2.48; Ga 70: 1.55 -2.48 1.57; O 75: -2.08 -1.57 -2.12; O 161: -2.19 2.58 0.41; O 170: 0.58 -3.36 0.25; O 114: -1.61 -2.50 1.88; O 105: 2.93 1.16 2.27; Ga 57: 3.25 -1.62 -1.41; In 30: 2.91 1.31 -2.36", "atoms": [{"line": "O 1s of atom 84", "is": "the most changed O within 4 Å", "neighbours_(and_how_many_O_each_metal_has)": "Ga at 1.93 Å (5 O), In at 2.11 Å (6 O), In at 2.18 Å (5 O)", "from_the_defect_Å": 1.87, "in_the_perfect_film": "Ga at 2.13 Å (6 O), In at 2.14 Å (6 O), In at 2.18 Å (7 O), In at 2.23 Å (6 O)", "moved_from_there_Å": 0.8, "initial-state_shift_in_r²SCAN_eV": 0.62, "of_which_the_change_from_the_perfect_film_eV": 0.81, "shift_with_the_hole_eV": {"r²SCAN": 0.46, "LAK": 0.47, "HSE06": 0.47}}, {"line": "In 3d of atom 10", "is": "the most changed metal within 4 Å", "neighbours": "O at 2.06, 2.07, 2.15, 2.21 and 2.38 Å; nearest metal In at 3.19 Å", "from_the_defect_Å": 2.61, "in_the_perfect_film": "O at 2.09, 2.09, 2.11, 2.13 and 2.52 Å; nearest metal In at 3.39 Å", "moved_from_there_Å": 0.49, "initial-state_shift_in_r²SCAN_eV": 0.82, "of_which_the_change_from_the_perfect_film_eV": 0.55, "shift_with_the_hole_eV": {"r²SCAN": 0.74, "LAK": 0.76, "HSE06": 0.79}}], "other_atoms_within_4_Å": {"columns": "the atom (and its neighbours), its distance from the defect in Å, its initial-state shift in r²SCAN, and the change in that from the perfect film, in eV", "rows": ["Ga 68 (5 O, was 6 O) 2.09 0.36 0.41", "In 7 (5 O) 2.16 0.32 0.39", "O 95 (In3) 2.26 -0.02 0.55", "In 32 (6 O, was 7 O) 2.57 0.15 -0.06", "O 100 (Ga3) 2.64 0.13 0.42", "O 82 (In2Ga2) 2.64 0.38 0.27", "O 73 (In3Ga) 2.87 0.82 0.26", "O 143 (In3Ga) 3.05 0.31 0.23", "O 142 (In3Ga) 3.22 0.68 0.08", "Ga 70 (5 O) 3.32 0.04 0.09", "O 75 (In4, was In3) 3.36 0.78 0.47", "O 161 (In3) 3.41 -0.40 -0.14", "O 170 (In2Ga) 3.42 -0.10 0.18", "O 114 (In4) 3.52 -0.63 -0.04", "O 105 (InGa2) 3.88 0.94 0.47", "Ga 57 (5 O) 3.89 0.33 0.01", "In 30 (5 O) 3.97 0.23 -0.05"]}, "initial-state_shifts_in_r²SCAN_of_the_cell's_107_O": {"mean_change_from_the_perfect_film_of_the_12_within_4_Å_eV": 0.3, "greatest_eV": {"here": 0.94, "at_the_same_sites_in_the_perfect_film": 0.73}, "number_over_+0.8_eV": {"here": 4, "at_the_same_sites_in_the_perfect_film": 0}}, "rough_addition_to_the_shifts_beside_the_defect_if_it_were_alone,_with_no_background_or_free_carriers,_as_a_point_charge_in_the_film's_calculated_static_permittivity_eV": 0.34, "mean_seconds_for_one_hole_on_16_vCPUs,_with_the_last_two_starting_from_r²SCAN's_orbitals": {"the start in PBEsol": 196, "r²SCAN": 362, "LAK": 454, "HSE06": 2072}, "run_times": ["r²SCAN ground state, with core levels and field gradients, in VASP, 2 runs (179 to 180 atoms): 751 to 943 s each on 16 vCPUs (AMD EPYC).", "single points with a core hole in r²SCAN, then LAK, then HSE06, in VASP, 2 runs (179 atoms): 2,750 to 3,422 s each on 16 vCPUs (Intel Xeon).", "LAK ground state, with core levels and field gradients, in VASP (179 atoms): 886 s on 16 vCPUs (Intel Xeon).", "HSE06 ground state, with core levels and field gradients, in VASP (179 atoms): 3,129 s on 16 vCPUs (Intel Xeon)."]}